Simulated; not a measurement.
{"material": "amorphous SiO₂/largely crystalline HfO₂ with an oxide layer of 75% Ho and 25% Ba", "family": "dipole layers between amorphous silica and largely crystalline hafnia", "design": {"dopant": "Ba", "codopant": "Ho", "share": 75}, "added_cations_1e14_per_cm2": {"Ba": 1.81, "Ho": 5.44}, "method": "Learned potentials made this structure. NEP89 quenched the two films, and PET-MAD relaxed them, and then, with every mass set to 25 u, melted the middle of the stack at 5000 K, held it at 3200 K for 4.5 ps, cooled it to 1400 K in 9 ps and then to 100 K, and relaxed it. r²SCAN in our DFT code at 500 eV (PAW, Γ point, dipole correction) then relaxed it for up to 12 steps, towards 0.12 eV/Å. Atoms tagged 0 stayed where the potentials put them, and those tagged 2 moved as one body. The undoped stacks' and crystalline oxides' values were calculated beforehand in our DFT code, with the same PAW files. A threshold shift is the vacuum step of a blank, which is the same stack with a layer of HfO₂, less this stack's. The learned potential is poor for open 4f shells, so it melted Y in place of Ho, and only the DFT relaxation tells the two apart. There Ho is trivalent, with its 4f electrons held in the core, so their levels are left out of the gap.", "check_against_measurements": "This method missed its check: for six elements, differences between mean shifts were 0.32 V off, where 0.25 was allowed and predicting no change gives 0.44. That supports a large change's direction, and not its size. The other quantities are unchecked. No measured shift was compared for Ba. No measured shift was compared for Ho.", "limits": "There is no silicon channel, gate metal or fixed charge, and the layer was put at the interface by hand. The potentials have no explicit long-range electrostatics. PET-MAD's energies favour large dipoles more than r²SCAN's do, so it probably exaggerates differences between layers. The slab's free faces can set its gap. The melt's height is fixed by an assumed volume for each oxide, which the added thickness mostly repeats.", "note": "This is one small glass. Its step scatters from glass to glass by 0.6 to 1.2 V, depending on the layer, so only the mean of many is a prediction. A state's shares are as our DFT code divides it among the atoms, and another division would give other shares.", "caution": "Some of these results are doubtful; see the notes after them.", "zero_of_the_shifts": "The blank only adds HfO₂ to HfO₂, which should shift nothing, yet its vacuum step lies 0.26 ± 0.05 V from that of the stack with no layer, for an unknown cause. So the zero of these shifts is unsure by about that much, and those from the blank were mostly more negative than the measured ones.", "threshold_shift_of_all_cells_V": {"mean": -0.553, "standard_error": 0.078, "cells": 128, "mean_from_the_stack_with_no_layer": -0.289}, "r2SCAN": {"vacuum_step_hafnia_less_silica_eV": -0.247, "slab_gap_eV": 4.134, "highest_filled_state_shares": {"O": 0.95, "Si": 0.0, "Hf": 0.05, "Ho": 0.0, "Ba": 0.0}, "lowest_empty_state_shares": {"O": 0.67, "Si": 0.14, "Hf": 0.03, "Ho": 0.12, "Ba": 0.04}, "threshold_shift_V": -1.378, "largest_force_left_eV_per_angstrom": 0.755, "dopants": {"Ba": {"effective_coordination_number": 5.44, "oxygen_bond_angstrom": 2.696, "share_of_its_oxygens_on_Si": 0.38, "share_of_its_oxygens_on_Hf": 0.69}, "Ho": {"effective_coordination_number": 4.53, "oxygen_bond_angstrom": 2.192, "share_of_its_oxygens_on_Si": 0.76, "share_of_its_oxygens_on_Hf": 0.24}}, "Si_O_Si_bridges": 40, "oxygens_on_one_Si": 16, "O_O_bonds": 0}, "structure_from_the_learned_potentials": {"cell_angstrom": [10.5, 10.5, 29.0], "elements": "O Si O O O O O O O O O O O Si Si Si O O Si Si O O O O Si Si O Si Si O Si O Si O O O O Si O Si Si O O O Si O O O O O Si O O O O O O O Si O Si O Si O O Si Si Si Si O O O O Hf O O O Hf O O O Hf O O Hf O O Hf Hf O O Hf O O O O Hf O O O O Hf Hf O Hf O Hf Hf O Hf O O O Hf O O Hf O O Hf O O O Hf Hf O Hf O O O O Hf Hf O O Hf O O O O O Hf O O Ho Ho O Ho O O Ho O Ba O O O O Ba O O O Ho Ho", "tags": "1001100011101111001100100000111001101100011111010110100111100001110011001211212221112211222111111221212222212112122211212211211122122112211122211111111111111111111", "positions_angstrom": [[8.054, 8.056, 12.801], [8.002, 7.991, 5.902], [7.133, 3.147, 7.273], [7.821, 6.835, 9.523], [1.536, 6.213, 10.51], [8.863, 3.274, 5.365], [6.727, 7.056, 5.515], [1.797, 2.548, 8.352], [0.827, 4.446, 12.507], [4.732, 5.026, 12.873], [3.837, 7.589, 9.762], [3.029, 1.208, 6.438], [0.32, 0.511, 9.279], [6.081, 0.241, 16.198], [0.76, 9.519, 13.113], [3.953, 6.354, 13.617], [7.755, 9.486, 5.24], [6.931, 1.698, 5.016], [5.041, 4.559, 11.319], [3.263, 10.457, 12.137], [6.109, 5.636, 7.648], [7.339, 0.576, 7.376], [0.133, 2.83, 10.427], [2.779, 5.827, 8.254], [5.842, 5.8, 6.061], [6.678, 1.872, 8.143], [9.803, 2.257, 7.821], [6.895, 0.259, 5.818], [3.372, 9.116, 9.33], [2.481, 6.539, 12.901], [1.22, 5.941, 12.092], [10.271, 7.116, 8.033], [10.006, 3.238, 6.502], [0.341, 9.802, 11.566], [6.159, 5.228, 10.392], [5.298, 10.439, 5.82], [8.25, 4.462, 9.054], [6.978, 2.178, 11.331], [10.113, 4.796, 6.948], [2.876, 5.554, 6.654], [8.895, 7.682, 8.692], [7.01, 1.94, 9.712], [0.466, 0.297, 14.038], [5.436, 2.974, 11.6], [9.32, 7.279, 13.338], [2.619, 1.442, 12.275], [8.03, 8.326, 7.487], [3.686, 4.912, 10.525], [1.516, 6.285, 6.069], [2.372, 9.334, 12.946], [0.373, 9.585, 9.955], [4.183, 9.732, 7.986], [6.988, 0.832, 12.17], [0.881, 2.665, 5.853], [4.234, 6.1, 5.93], [9.511, 8.772, 9.704], [4.997, 7.562, 13.624], [3.678, 10.066, 10.613], [2.993, 6.178, 9.772], [3.01, 3.944, 6.46], [10.464, 6.344, 6.609], [6.355, 4.455, 5.246], [4.367, 0.51, 7.024], [8.052, 3.265, 11.833], [1.741, 8.96, 9.294], [7.031, 5.469, 9.02], [2.219, 2.569, 6.772], [7.271, 3.165, 5.66], [0.381, 2.082, 9.029], [4.58, 0.114, 13.017], [9.401, 7.14, 5.603], [5.075, 1.674, 7.926], [3.962, 4.866, 20.158], [9.249, 10.141, 23.556], [3.883, 2.054, 20.36], [10.489, 9.774, 16.849], [5.749, 8.677, 22.162], [9.366, 6.109, 19.737], [2.249, 0.9, 21.976], [2.25, 3.425, 22.164], [7.5, 0.934, 23.932], [7.429, 3.002, 18.06], [8.958, 6.182, 14.459], [2.381, 9.853, 18.256], [7.498, 7.559, 22.452], [3.998, 6.185, 23.924], [4.216, 10.046, 19.941], [4.116, 3.369, 18.767], [2.25, 10.142, 23.557], [4.0, 8.993, 23.984], [9.247, 0.894, 21.973], [5.917, 0.659, 19.917], [7.552, 2.127, 20.281], [6.063, 4.388, 18.827], [9.633, 2.406, 14.602], [7.512, 6.842, 20.263], [0.461, 3.395, 18.613], [4.0, 0.935, 23.927], [2.25, 8.675, 22.165], [2.208, 2.072, 18.327], [5.75, 6.151, 21.971], [2.268, 6.014, 19.809], [3.999, 2.31, 22.457], [9.249, 3.42, 22.168], [5.75, 4.894, 23.553], [7.496, 3.744, 23.982], [3.998, 7.561, 22.454], [2.621, 4.358, 16.09], [7.498, 8.993, 23.979], [4.022, 8.602, 18.555], [7.312, 1.147, 16.817], [0.501, 3.742, 23.982], [2.406, 4.626, 18.212], [5.75, 10.143, 23.556], [9.251, 8.672, 22.164], [0.497, 6.183, 23.932], [9.19, 0.766, 19.85], [4.189, 3.489, 16.72], [9.253, 6.144, 21.971], [2.247, 0.716, 19.822], [2.244, 6.149, 21.974], [4.0, 3.744, 23.982], [2.303, 7.385, 18.244], [0.564, 8.6, 18.359], [0.499, 7.555, 22.458], [3.982, 7.401, 20.31], [5.665, 6.07, 19.838], [9.412, 1.904, 18.127], [0.5, 8.991, 23.984], [7.499, 6.186, 23.924], [5.154, 9.776, 17.176], [2.249, 4.893, 23.555], [7.498, 2.307, 22.458], [9.627, 7.207, 18.122], [0.558, 7.364, 20.304], [0.5, 2.307, 22.456], [5.749, 3.427, 22.162], [7.574, 10.113, 19.61], [10.164, 6.557, 12.081], [0.507, 2.07, 20.305], [5.752, 0.901, 21.975], [9.25, 4.892, 23.556], [0.497, 0.932, 23.928], [0.589, 4.85, 19.992], [9.168, 0.519, 15.722], [9.321, 4.296, 15.471], [5.611, 1.928, 18.44], [0.731, 2.341, 13.04], [3.618, 5.845, 15.128], [2.462, 2.951, 14.584], [4.393, 2.261, 13.647], [0.014, 8.293, 13.849], [6.425, 6.535, 15.962], [0.622, 3.972, 16.598], [7.441, 4.048, 16.381], [5.051, 1.165, 15.352], [8.986, 4.362, 18.708], [2.487, 0.558, 16.094], [7.033, 9.807, 15.167], [5.363, 7.116, 18.148], [0.335, 10.061, 19.768], [9.377, 4.527, 10.824], [6.415, 9.391, 13.085]]}, "structure_after_r2SCAN": {"cell_angstrom": [10.5, 10.5, 29.0], "elements": "O Si O O O O O O O O O O O Si Si Si O O Si Si O O O O Si Si O Si Si O Si O Si O O O O Si O Si Si O O O Si O O O O O Si O O O O O O O Si O Si O Si O O Si Si Si Si O O O O Hf O O O Hf O O O Hf O O Hf O O Hf Hf O O Hf O O O O Hf O O O O Hf Hf O Hf O Hf Hf O Hf O O O Hf O O Hf O O Hf O O O Hf Hf O Hf O O O O Hf Hf O O Hf O O O O O Hf O O Ho Ho O Ho O O Ho O Ba O O O O Ba O O O Ho Ho", "tags": "1001100011101111001100100000111001101100011111010110100111100001110011001211212221112211222111111221212222212112122211212211211122122112211122211111111111111111111", "positions_angstrom": [[8.155, 8.51, 12.508], [8.002, 7.991, 5.902], [7.133, 3.147, 7.273], [7.928, 6.79, 9.559], [1.376, 6.162, 10.405], [8.863, 3.274, 5.365], [6.727, 7.056, 5.515], [1.797, 2.548, 8.352], [0.855, 4.844, 12.784], [4.818, 5.472, 12.753], [3.653, 7.641, 9.756], [3.029, 1.208, 6.438], [0.236, 0.704, 9.601], [6.601, 0.684, 16.107], [0.768, 9.649, 12.981], [3.984, 6.795, 13.416], [7.755, 9.486, 5.24], [6.931, 1.698, 5.016], [5.001, 4.831, 11.28], [3.306, 10.565, 12.116], [6.109, 5.636, 7.648], [7.339, 0.576, 7.376], [0.211, 3.151, 10.36], [2.779, 5.827, 8.254], [5.842, 5.8, 6.061], [6.678, 1.872, 8.143], [9.803, 2.257, 7.821], [6.895, 0.259, 5.818], [3.296, 9.174, 9.286], [2.56, 6.952, 12.55], [1.196, 6.23, 12.047], [10.271, 7.116, 8.033], [10.006, 3.238, 6.502], [0.612, 9.445, 11.404], [6.031, 5.53, 10.3], [5.298, 10.439, 5.82], [8.157, 4.437, 9.074], [7.02, 2.466, 11.286], [10.113, 4.796, 6.948], [2.876, 5.554, 6.654], [8.895, 7.682, 8.692], [7.005, 1.979, 9.719], [0.29, 0.56, 13.52], [5.514, 3.293, 11.523], [9.27, 7.599, 13.15], [2.778, 1.586, 12.122], [8.03, 8.326, 7.487], [3.58, 4.973, 10.555], [1.516, 6.285, 6.069], [2.388, 9.622, 13.104], [0.375, 9.66, 9.858], [4.183, 9.732, 7.986], [6.856, 1.284, 12.331], [0.881, 2.665, 5.853], [4.234, 6.1, 5.93], [9.496, 8.902, 9.552], [5.052, 7.973, 13.496], [3.602, 10.059, 10.604], [2.881, 6.205, 9.767], [3.01, 3.944, 6.46], [10.464, 6.344, 6.609], [6.355, 4.455, 5.246], [4.367, 0.51, 7.024], [8.135, 3.536, 11.706], [1.693, 9.188, 9.016], [7.002, 5.508, 9.012], [2.219, 2.569, 6.772], [7.271, 3.165, 5.66], [0.375, 2.197, 9.072], [4.632, 0.191, 12.986], [9.401, 7.14, 5.603], [5.075, 1.674, 7.926], [4.537, 5.362, 19.784], [9.809, 10.637, 23.216], [4.39, 2.571, 19.994], [11.055, 10.189, 16.51], [6.309, 9.174, 21.823], [9.912, 6.589, 19.43], [2.809, 1.397, 21.636], [2.81, 3.922, 21.825], [8.06, 1.431, 23.592], [8.012, 3.444, 17.822], [8.783, 6.481, 14.174], [2.932, 10.304, 17.949], [8.058, 8.055, 22.113], [4.558, 6.681, 23.584], [4.688, 10.533, 19.738], [4.672, 3.882, 18.414], [2.81, 10.639, 23.218], [4.56, 9.489, 23.644], [9.807, 1.391, 21.633], [6.424, 1.096, 19.557], [8.087, 2.588, 19.942], [6.637, 4.935, 18.416], [10.164, 2.761, 14.525], [8.072, 7.351, 19.927], [0.957, 3.878, 18.341], [4.56, 1.431, 23.588], [2.81, 9.172, 21.826], [2.742, 2.523, 17.882], [6.31, 6.648, 21.631], [2.805, 6.456, 19.49], [4.559, 2.806, 22.117], [9.809, 3.917, 21.828], [6.31, 5.39, 23.213], [8.056, 4.241, 23.643], [4.558, 8.057, 22.115], [2.969, 4.61, 15.81], [8.058, 9.489, 23.64], [4.549, 9.07, 18.34], [7.836, 1.628, 16.591], [1.061, 4.238, 23.643], [2.869, 5.025, 17.926], [6.31, 10.64, 23.216], [9.811, 9.168, 21.825], [1.057, 6.679, 23.593], [9.725, 1.208, 19.555], [4.793, 4.195, 16.348], [9.813, 6.641, 21.632], [2.795, 1.227, 19.469], [2.804, 6.646, 21.634], [4.56, 4.24, 23.642], [2.859, 7.832, 17.941], [1.122, 9.023, 18.078], [1.059, 8.052, 22.118], [4.544, 7.869, 20.005], [6.241, 6.578, 19.492], [9.958, 2.334, 17.837], [1.06, 9.488, 23.644], [8.059, 6.682, 23.584], [5.822, 10.371, 17.282], [2.809, 5.39, 23.216], [8.058, 2.804, 22.118], [10.227, 7.641, 17.802], [1.118, 7.855, 19.972], [1.06, 2.803, 22.117], [6.309, 3.923, 21.822], [8.113, 10.57, 19.344], [10.141, 6.816, 11.939], [1.081, 2.55, 19.97], [6.312, 1.397, 21.636], [9.81, 5.389, 23.216], [1.057, 1.429, 23.588], [1.119, 5.332, 19.721], [9.593, 0.899, 15.518], [9.812, 4.763, 15.067], [6.149, 2.462, 18.149], [1.028, 2.646, 12.879], [3.503, 6.275, 14.87], [2.845, 3.15, 14.364], [4.734, 2.311, 13.436], [0.032, 8.457, 13.793], [6.452, 6.284, 15.731], [0.996, 4.489, 16.34], [8.062, 4.36, 16.084], [5.492, 1.43, 15.185], [9.512, 4.814, 18.486], [2.832, 0.734, 15.714], [7.487, 10.177, 15.104], [5.87, 7.615, 17.819], [0.873, 10.538, 19.422], [9.43, 4.817, 10.698], [6.571, 9.717, 13.23]]}, "notes_on_the_results": {"known_limit": "Where our DFT code holds a lanthanide's 4f shell in the core, it uses pslibrary's PAW files with an added f projector. That projector was set by agreement with VASP, so a repeat in VASP isn't wholly independent. "}, "run_times": ["melt and quench of 2 cells with the learned potential PET-MAD, 64 runs (163 atoms): 2,783 to 5,676 s each on 4 vCPUs (AMD EPYC, Intel Xeon).", "r²SCAN relaxation in our DFT code, 128 runs (163 atoms): 131 to 1,271 s each on 16 vCPUs (AMD EPYC, Intel Xeon).", "HSE06 single point in our DFT code, 4 runs (163 atoms): 660 to 1,453 s each on 16 vCPUs (Intel Xeon)."]}